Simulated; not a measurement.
{"formula": "Sc2Pd6B", "space_group": "P4/mmm", "property": "optical response and colour of a metal", "method": {"name": "r²SCAN", "program": "dft", "known_error": "In our tests on 21 metals, its reflectance near 633 nm missed the measured one by 4 percentage points in the median, but by 19 to 28 in copper, TiN and AuAl₂, and in an earlier test by 38 in VN."}, "notes": ["The spectrum is that of independent particles, without local fields or spin–orbit coupling. The free electrons' damping isn't calculated, but taken as 0.1 eV. The transitions between bands are smeared by 0.1 eV, and their lifetimes, which would smooth peaks and dips, are left out.", "A reflectance is a flat surface's at normal incidence, and the colour is that of its mirror reflection in daylight. They and ε are means over polarisations. The film is free-standing and has that mean ε, and the sunlight is AM1.5G. The sphere is far smaller than the wavelength, and a value for a range is a mean over photon energy. The dip is the lowest clear local minimum from 390 to 750 nm, and its place is only rough.", "The lowest plasmon is taken as the first energy at which ε₁ rises through zero with an ε₂ under 2, or under 5 if that zero is sharp."], "values": {"unscreened_plasma_energy_of_free_electrons_eV": 3.02, "least_unscreened_plasma_energy_over_polarisations_eV": 2.02, "polarisation_of_plasmon_and_onset": "across c", "lowest_plasmon_eV": null, "interband_onset_eV": null, "reflectance_percent": {"450 nm": 57, "550 nm": 61, "633 nm": 58, "650 nm": 57}, "permittivity_at_633_nm": {"ε1": 6.7, "ε2": 33}, "dip_in_reflectance": {"wavelength_nm": 390, "reflectance_percent": 43}, "interband_ε2": {"0.5 eV": 26, "0.75 eV": 18, "1 eV": 16, "1.25 eV": 22, "1.5 eV": 39, "2 eV": 34, "3 eV": 11, "5 eV": 7.2}, "colour_CIELAB": {"L*": 82, "a*": -4, "b*": 4, "C*": 5}, "sunlight_absorbed_by_an_opaque_piece_percent": 44, "daylight_through_a_10_nm_film_percent": 15, "width_of_hyperbolic_range_eV": 0.0, "absorption_of_a_small_sphere_in_water_um2_per_um3": {"400 to 700 nm": 14, "700 to 1350 nm": 2.9}, "mean_interband_ε2_from_800_to_2500_nm": 23}, "structure": {"cell": {"a": 4.175, "c": 7.799}, "sites": [["Sc", "2g", 0, 0, 0.2624], ["Pd", "2e", 0, 0.5, 0.5], ["Pd", "2f", 0, 0.5, 0], ["Pd", "2h", 0.5, 0.5, 0.2629], ["B", "1c", 0.5, 0.5, 0]], "relaxed_in": "r²SCAN", "starting_structure": "a calculated one, made by putting other elements into a structure from the Materials Project or the Crystallography Open Database and relaxing it with the learned potential PET-OMat"}, "ground_state": {"method": "r²SCAN", "program": "dft", "energy_above_hull_meV_per_atom": 50, "magnetic_order": "none"}, "notes_on_the_results": {"notes": ["The free electrons' plasma energy is 3.02 eV (3.4 across c and 2.0 along c). The plasmon is given for light polarised across c, where the crystal conducts best. That polarisation's ε₁ first rises through zero at 0.72 eV, but with an ε₂ of 22 that is too damped to count as a plasmon. That polarisation has no plasmon up to 24 eV.", "Up to 8 eV, the mean ε₂ of the transitions between bands has local peaks of 39 at 1.5 eV and 13 at 3.6 eV. For light polarised across c, the ε₂ of the transitions between bands is already over 1 at 0.3 eV, the lowest energy that is looked at, so no onset is given.", "At 633 nm, depending on the polarisation, it reflects 55% across c and 64% along c, a contrast of 10 points by the unrounded values.", "Between 0.5 and 5 eV, a small sphere of it in water absorbs with its most prominent peak at 3.03 eV, where its cross-section for each volume is 30 μm² per μm³ and ε is −2.6 + 9.0i for the polarisation that absorbs most. By 5 eV that cross-section has risen further, to 73. The sphere's plasmon needs ε₁ near −3.5 and a small ε₂.", "From 0.3 eV, the lowest energy that is looked at, to 0.72 eV, ε₁ is negative for one polarisation and positive for another, and that is the widest of several such stretches. But to count as hyperbolic it has to be larger in size than ε₂ in both, and no such range is 0.05 eV wide. Within that stretch it comes nearest at 0.39 eV, where ε is −31 + 48i across c and 16 + 23i along c.", "The remaining notes are on the crystal's structure and ground state.", "The crystal lies 50 meV per atom above another structure of this formula, one from Alexandria in space group Fm-3m."]}, "run_times": {"this_property": ["r²SCAN single point with independent-particle optics (9 atoms, 432 k-points, 152 bands, k·p interpolation between the k-points): 2.3 min on 4 vCPUs (Intel Xeon)."]}}